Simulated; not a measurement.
{"formula": "BaPtS3", "space_group": "P6_3/mmc", "property": "phonon spectrum", "method": {"name": "harmonic phonons by finite displacements in r²SCAN", "program": "Our DFT code for the forces and phonopy 4.13 for the interpolation, with our own scripts for the force constants and sums", "known_error": "In our tests of r²SCAN, 11 of 136 crystals with a measured structure had an imaginary mode, and in 7 crystals whose lowest mode was at 20i to 73i cm⁻¹, VASP's lay within 9 cm⁻¹ of it."}, "notes": ["The force constants are from frozen waves at 4 distinct wavevectors, on a superlattice that is at least 12 Å across.", "The LO–TO splitting is from Born charges and ε∞ found by perturbation theory in our DFT code with r²SCAN.", "The zone's boundary is listed only where a wave doubles the cell.", "The dispersion's lines are in the reciprocal axes of the conventional cell, and run from Γ up to the wave that doubles the primitive cell. A point with * is interpolated, which is least sure for the lowest branches, and can make a real mode imaginary. At ζ = 0 the longitudinal modes have their shift for that direction. A mode with * that lies below the lowest calculated one may be the interpolation's own error.", "A negative frequency is an imaginary one.", "The values leave out spin–orbit coupling."], "caution": "Some of these results are doubtful; see the notes after them.", "values": {"has_imaginary_modes": true, "most_imaginary_frequency_cm-1": -48, "most_imaginary_at": "M", "highest_frequency_cm-1": 366, "optical_frequencies_at_gamma_cm-1": [-29, 30, 61, 61, 64, 64, 82, 84, 84, 168, 181, 181, 190, 217, 217, 228, 228, 241, 249, 249, 276, 276, 298, 316, 316, 329, 366], "frequencies_at_zone_boundary_cm-1": {"M": [-48, 6, 6, 49, 49, 66, 66, 80, 93, 101, 110, 116, 177, 181, 187, 200, 212, 217, 224, 232, 247, 248, 254, 273, 291, 292, 315, 315, 327, 357], "A": [-25, -25, -25, -25, 21, 21, 67, 67, 67, 67, 128, 128, 132, 132, 204, 204, 204, 204, 241, 241, 241, 241, 299, 299, 301, 301, 301, 301, 349, 349], "L": [15, 15, 38, 38, 66, 66, 74, 74, 76, 76, 117, 117, 155, 155, 198, 198, 220, 220, 234, 234, 250, 250, 276, 276, 301, 301, 312, 312, 336, 336]}, "dispersion_cm-1": {"(ζ, 0, 0)": {"ζ = 0": [-29, 0, 0, 0, 30, 61, 61, 64, 82, 84, 84, 102, 168, 181, 181, 190, 217, 218, 228, 228, 241, 249, 249, 276, 298, 298, 316, 316, 329, 366], "ζ = 1/4*": [-36, -16, 22, 29, 53, 56, 66, 66, 89, 99, 101, 102, 172, 183, 186, 191, 215, 225, 226, 226, 237, 249, 254, 274, 296, 297, 311, 315, 329, 362], "ζ = 1/2": [-48, 6, 6, 49, 49, 66, 66, 80, 93, 101, 110, 116, 177, 181, 187, 200, 212, 217, 224, 232, 247, 248, 254, 273, 291, 292, 315, 315, 327, 357]}, "(ζ, ζ, 0)": {"ζ = 0": [-29, 0, 0, 0, 30, 61, 61, 64, 82, 84, 84, 102, 168, 181, 181, 190, 217, 218, 228, 228, 241, 249, 249, 276, 298, 298, 316, 316, 329, 366], "ζ = 1/3*": [-51, -4, -4, 51, 68, 68, 75, 75, 93, 104, 104, 119, 180, 188, 188, 189, 217, 224, 224, 231, 231, 255, 255, 285, 285, 290, 297, 327, 327, 355], "ζ = 1/2": [-48, 6, 6, 49, 49, 66, 66, 80, 93, 101, 110, 116, 177, 181, 187, 200, 212, 217, 224, 232, 247, 248, 254, 273, 291, 292, 315, 315, 327, 357]}, "(0, 0, ζ)": {"ζ = 0": [0, 0, 0, 30, 50, 61, 61, 64, 64, 82, 84, 84, 168, 181, 181, 190, 217, 217, 228, 228, 249, 249, 276, 276, 286, 298, 316, 316, 329, 366], "ζ = 1/4*": [-31, -31, 25, 29, 51, 51, 64, 64, 74, 74, 74, 100, 158, 172, 190, 190, 213, 213, 233, 233, 246, 246, 287, 287, 290, 302, 311, 311, 334, 362], "ζ = 3/8*": [-36, -36, 21, 25, 30, 30, 65, 65, 69, 69, 101, 116, 147, 152, 197, 197, 209, 209, 238, 238, 243, 243, 295, 295, 295, 301, 306, 306, 341, 356], "ζ = 1/2": [-25, -25, -25, -25, 21, 21, 67, 67, 67, 67, 128, 128, 132, 132, 204, 204, 204, 204, 241, 241, 241, 241, 299, 299, 301, 301, 301, 301, 349, 349]}}, "density_of_states": {"bin_width_cm-1": 20, "percent_of_modes": [5, 3, 6, 12, 6, 3, 2, 2, 3, 6, 6, 9, 8, 2, 7, 8, 4, 3, 0], "percent_imaginary": 2.6}, "mean_frequency_cm-1": null, "zero_point_energy_meV_per_atom": null, "vibrational_entropy_J_per_K_mol_atoms": null, "isochoric_heat_capacity_J_per_K_mol_atoms": null}, "structure": {"cell": {"a": 6.68, "c": 6.171}, "sites": [["Ba", "2c", "1/3", "2/3", 0.25], ["Pt", "2a", 0, 0, 0], ["S", "6h", 0.8412, 0.6824, 0.25]], "relaxed_in": "r²SCAN", "starting_structure": "a calculated one from the Open Quantum Materials Database"}, "ground_state": {"method": "r²SCAN", "program": "our DFT code", "energy_above_hull_meV_per_atom": 63, "magnetic_order": "none"}, "notes_on_the_results": {"notes": ["There are imaginary modes at 3 of the 4 wavevectors that were calculated. The lowest calculated mode is 48i cm⁻¹ at M. It has 57% of its kinetic energy on Pt and 43% on S, and moves the atoms mostly along c. S moves furthest. So the crystal would distort at 0 K, unless zero-point motion prevents it. Heat can make such a structure stable, which harmonic phonons can't show.", "The optical frequencies at Γ are without the shift of the longitudinal modes, which takes none above the highest.", "The sums over the modes don't count as values, since they need every mode to be real. With every imaginary mode, which is 2.6% of all, taken as a real one of the same size, the sums over the zone give a mean frequency of 177 cm⁻¹, a zero-point energy of 32.9 meV per atom, and at 298 K an entropy of 37.6 and a heat capacity of 23.1 J/(K·mol of atoms).", "The remaining notes are on the crystal's structure and ground state.", "At its size, the gap in r²SCAN is typically 20 to 40% too narrow, by our tests, and can be under half the real one."]}, "run_times": {"this_property": ["Our DFT code, r²SCAN single point (10 atoms, 288 k-points): 13 s on 4 vCPUs (AMD EPYC).", "Our DFT code, r²SCAN single point, 19 runs: from 12 s (10 atoms, 288 k-points) to 68 s (20 atoms, 144 k-points) on 16 vCPUs, summing to 8.4 min.", "Our DFT code, r²SCAN DFPT permittivity and Born charges with their ground state (10 atoms, 5×5×5 k-mesh, further k-points of its own for the field's response): 15 s on 16 vCPUs (AMD EPYC).", "phonopy, phonon spectrum and thermal properties from given force constants (10 atoms): 2 s on 4 vCPUs (Intel Xeon).", "phonopy, phonon density of states from given force constants (10 atoms): 2 s on 4 vCPUs (Intel Xeon).", "phonopy, phonon dispersion from given force constants (10 atoms): 1 s on 4 vCPUs (Intel Xeon).", "Together these used 2.3 vCPU-hours."]}}